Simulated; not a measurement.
{"formula": "BaMg3Sn2", "space_group": "C2/m", "property": "band gap", "method": {"name": "HSE06, without phonons or spin–orbit coupling, but for the values that name the coupling", "program": "dft", "known_error": "In our tests HSE06 closed several narrow gaps, of up to 0.3 eV, and an optical one of 0.75 eV. A zero can also be false where the real crystal has a lower symmetry."}, "structure": {"cell": {"a": 18.301, "b": 4.721, "c": 8.862, "beta": 115.18}, "sites": [["Ba", "4i", 0.1451, 0, 0.0613], ["Mg", "4i", 0.0449, 0, 0.382], ["Mg", "4i", 0.3179, 0, 0.5521], ["Mg", "4i", 0.4099, 0, 0.3398], ["Sn", "4i", 0.198, 0, 0.6875], ["Sn", "4i", 0.4846, 0, 0.8217]], "relaxed_in": "r²SCAN", "starting_structure": "a calculated one from the Alexandria database"}, "values": {"band_gap_eV": 0.0, "band_gap_with_spin_orbit_eV": 0.0}, "ground_state": {"method": "r²SCAN", "program": "dft", "energy_above_hull_meV_per_atom": 16, "band_gap_eV": 0.0, "band_gap_with_spin_orbit_eV": 0.0, "magnetic_order": "none"}, "notes_on_the_results": {"notes": ["The valence and conduction bands overlap, by at least 0.34 eV.", "When HSE06 is made self-consistent with spin–orbit coupling, any gap is still under 0.05 eV."]}, "run_times": {"this_property": ["HSE06 single point with band energies (12 atoms, 48 k-points, bands at 11 k-points): 43 s on 16 vCPUs (AMD EPYC).", "HSE06+SOC single point with band energies (12 atoms, 48 k-points, bands at 2 k-points): 30 min on 32 vCPUs (AMD EPYC).", "Together these used 16 vCPU-hours."]}}